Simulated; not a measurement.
{"material": "monolayer PdS₂ on Ni(111)", "family": "contacts to monolayer semiconductors", "design": {"channel": "PdS2", "contact": "Ni", "face": null}, "system": "monolayer PdS₂ on Ni(111)", "channel": "PdS₂", "contact": "Ni", "contact_structure": "fcc", "contact_face": "(111)", "method": "One unstrained sheet on a slab of the contact, relaxed in r²SCAN+rVV10 by our DFT code, with 0.1 eV of Gaussian smearing, from a structure that the learned potential PET-MAD had chosen and relaxed. The free sheet's HSE06 band edges, with spin–orbit shifts from r²SCAN in VASP, are placed by the electrostatic potential at the sheet's innermost atoms. The values are the cells' weighted mean.", "check_against_measurements": {"summary": "Against published spectra of 18 monolayers on clean conductors (such as those of Bruix et al.), hole barriers were 0.20 eV off (root mean square, and 0.64 at worst), and the change from one channel to another 0.13 eV off, while three monolayer transistors' electron barriers (Xing et al. and Liu et al.) were 0.16 to 0.63 eV under the calculated ones. The change from one contact to another is much less sure: in those spectra it was 0.23 eV off, no better than predicting no change (0.20), and in devices, mostly of thicker flakes that were calculated as one sheet, it was 0.34 eV off against 0.42, a gain that rests on one laboratory's series, with only 5 of 14 large calculated changes measured at half their size or more. One more measured contact gave no result, as its relaxation didn't settle. A later comparison, with one spectrum each of MoSSe, WSSe, PtTe₂, phosphorene, arsenene and PbI₂ (such as that of Sakano et al.), was worse: their hole barriers were 0.38 eV off (0.73 for phosphorene), and a change of channel 0.41 eV, against 0.73 for predicting none. Beyond those, only the dichalcogenides of Mo and W, PtSe₂, InSe and GaSe were compared. The other properties, the metallic compounds and most of the other contacts weren't.", "properties": {"electron barrier": {"bar": "missed, with an error of 0.23 eV in a change of contact in spectra, against 0.20 for predicting no change, though it met the bar in devices and, over all the spectra, for a change of channel", "least_change_taken_as_resolved": "0.45 eV"}, "hole barrier": {"bar": "missed, with an error of 0.23 eV in a change of contact in spectra, against 0.20 for predicting no change, though it met the bar in devices and, over all the spectra, for a change of channel", "least_change_taken_as_resolved": "0.45 eV"}}, "failed": {"a barrier's change between two contacts, against spectra": "an error in a change of 0.23 eV, against a bar of 0.40 and 0.20 for predicting no change, though it beat that against devices"}}, "limits": "This is an ideal, clean and static contact to an undoped sheet, unlike a metal that is evaporated straight onto one. The free sheet's edges are moved rigidly, which leaves out the contact's screening of the gap and the mixing of their states. Barriers read from transistors can be far lower. Only pure Fe, Co and Ni have spin, and no charge density wave is looked for, though a contact's free top layer can relax into one. The sheet can shift one thin slab's work function by up to about 0.3 eV.", "caution": "Some of these results are doubtful; see the notes after them.", "definitions": "The electron barrier is the sheet's conduction edge less the Fermi level, and the hole barrier the Fermi level less its valence edge. The spacing is between the two facing planes of atoms. The work of separation parts the two without letting either relax.", "free_sheet": {"structure": "pentagonal", "lattice_A": [5.407, 5.526], "ionisation_energy_eV": 6.224, "electron_affinity_eV": 3.987}, "values": {"electron_barrier_eV": 0.726, "hole_barrier_eV": 1.511, "work_function_of_slab_underside_eV": 4.99, "vacuum_level_change_on_adding_sheet_eV": 0.292, "rigid_work_of_separation_J_per_m2": 2.239, "spacing_between_outer_planes_A": 1.886}, "cells": [{"contact_thickness": "5 planes", "contact_strains": [0.0404, -0.0399], "area_A2": 119.52, "weight": 0.5, "values": {"electron_barrier_eV": 0.726, "hole_barrier_eV": 1.511, "work_function_of_slab_underside_eV": 4.988, "vacuum_level_change_on_adding_sheet_eV": 0.291, "rigid_work_of_separation_J_per_m2": 2.218, "spacing_between_outer_planes_A": 1.891}, "largest_force_eV_per_A": 0.033, "structure_from_learned_potential": {"cell_A": [[10.814, 0.0, 0.0], [0.0, 11.052, 0.0], [0.0, 0.0, 25.382]], "symbols": ["S", "S", "Pd", "Pd", "S", "S", "S", "S", "Pd", "Pd", "S", "S", "S", "S", "Pd", "Pd", "S", "S", "S", "S", "Pd", "Pd", "S", "S", "Ni", "Ni", "Ni", "Ni", "Ni", "Ni", "Ni", "Ni", "Ni", "Ni", "Ni", "Ni", "Ni", "Ni", "Ni", "Ni", "Ni", "Ni", "Ni", "Ni", "Ni", "Ni", "Ni", "Ni", "Ni", "Ni", "Ni", "Ni", "Ni", "Ni", "Ni", "Ni", "Ni", "Ni", "Ni", "Ni", "Ni", "Ni", "Ni", "Ni", "Ni", "Ni", "Ni", "Ni", "Ni", "Ni", "Ni", "Ni", "Ni", "Ni", "Ni", "Ni", "Ni", "Ni", "Ni", "Ni", "Ni", "Ni", "Ni", "Ni", "Ni", "Ni", "Ni", "Ni", "Ni", "Ni", "Ni", "Ni", "Ni", "Ni", "Ni", "Ni", "Ni", "Ni", "Ni", "Ni", "Ni", "Ni", "Ni", "Ni", "Ni", "Ni", "Ni", "Ni", "Ni", "Ni", "Ni", "Ni", "Ni", "Ni", "Ni", "Ni", "Ni", "Ni", "Ni", "Ni", "Ni", "Ni", "Ni", "Ni", "Ni", "Ni", "Ni", "Ni", "Ni", "Ni", "Ni", "Ni", "Ni", "Ni", "Ni", "Ni", "Ni", "Ni", "Ni"], "positions_A": [[6.575, 4.33, 18.382], [8.076, 7.078, 18.127], [8.594, 4.941, 17.403], [11.422, 7.715, 17.465], [9.262, 8.296, 16.718], [10.811, 5.558, 16.76], [6.463, 9.791, 18.203], [8.138, 12.578, 18.268], [8.59, 10.447, 17.508], [11.406, 13.247, 17.433], [9.166, 13.819, 16.662], [10.768, 11.079, 17.014], [11.848, 4.32, 18.201], [13.506, 7.09, 18.321], [14.011, 4.966, 17.602], [16.776, 7.693, 17.349], [14.6, 8.346, 16.722], [16.123, 5.474, 16.724], [11.969, 9.833, 18.226], [13.52, 12.606, 18.239], [14.053, 10.508, 17.361], [16.846, 13.263, 17.63], [14.685, 13.896, 17.065], [16.285, 11.215, 16.639], [0.029, -0.126, 14.948], [1.868, 1.344, 14.928], [1.43, 3.737, 14.921], [0.98, 6.146, 14.965], [0.479, 8.542, 14.905], [4.181, 0.377, 14.922], [3.727, 2.778, 14.976], [3.283, 5.202, 14.934], [2.81, 7.618, 14.973], [2.323, 9.997, 14.897], [6.099, 1.824, 14.956], [5.65, 4.237, 14.976], [5.179, 6.652, 14.925], [4.734, 9.039, 14.903], [8.461, 0.879, 14.953], [7.963, 3.276, 14.968], [7.518, 5.678, 14.922], [7.052, 8.083, 14.9], [6.598, 10.48, 14.97], [10.366, 2.3, 14.929], [9.873, 4.724, 14.977], [9.373, 7.129, 14.926], [8.909, 9.535, 14.953], [9.404, 10.892, 12.948], [0.47, 1.281, 12.948], [10.814, 3.684, 12.948], [10.344, 6.087, 12.948], [9.874, 8.489, 12.948], [2.821, 0.32, 12.948], [2.351, 2.723, 12.948], [1.881, 5.126, 12.948], [1.41, 7.528, 12.948], [0.94, 9.931, 12.948], [4.702, 1.762, 12.948], [4.232, 4.165, 12.948], [3.761, 6.567, 12.948], [3.291, 8.97, 12.948], [7.053, 0.801, 12.948], [6.582, 3.204, 12.948], [6.112, 5.606, 12.948], [5.642, 8.009, 12.948], [5.172, 10.412, 12.948], [8.933, 2.242, 12.948], [8.463, 4.645, 12.948], [7.993, 7.048, 12.948], [7.523, 9.45, 12.948], [7.993, 10.732, 10.953], [9.874, 1.121, 10.953], [9.404, 3.524, 10.953], [8.933, 5.926, 10.953], [8.463, 8.329, 10.953], [1.41, 0.16, 10.953], [0.94, 2.563, 10.953], [0.47, 4.966, 10.953], [10.814, 7.368, 10.953], [10.344, 9.771, 10.953], [3.291, 1.602, 10.953], [2.821, 4.004, 10.953], [2.351, 6.407, 10.953], [1.881, 8.81, 10.953], [5.642, 0.641, 10.953], [5.172, 3.043, 10.953], [4.702, 5.446, 10.953], [4.232, 7.849, 10.953], [3.761, 10.251, 10.953], [7.523, 2.082, 10.953], [7.053, 4.485, 10.953], [6.582, 6.888, 10.953], [6.112, 9.29, 10.953], [6.582, 10.572, 8.969], [8.463, 0.961, 8.969], [7.993, 3.364, 8.969], [7.523, 5.766, 8.969], [7.053, 8.169, 8.969], [0.0, 0.0, 8.969], [10.344, 2.403, 8.969], [9.874, 4.805, 8.969], [9.404, 7.208, 8.969], [8.933, 9.611, 8.969], [1.881, 1.442, 8.969], [1.41, 3.844, 8.969], [0.94, 6.247, 8.969], [0.47, 8.65, 8.969], [4.232, 0.48, 8.969], [3.761, 2.883, 8.969], [3.291, 5.286, 8.969], [2.821, 7.688, 8.969], [2.351, 10.091, 8.969], [6.112, 1.922, 8.969], [5.642, 4.325, 8.969], [5.172, 6.727, 8.969], [4.702, 9.13, 8.969], [5.172, 10.412, 7.0], [7.053, 0.801, 7.0], [6.582, 3.204, 7.0], [6.112, 5.606, 7.0], [5.642, 8.009, 7.0], [9.404, 10.892, 7.0], [8.933, 2.242, 7.0], [8.463, 4.645, 7.0], [7.993, 7.048, 7.0], [7.523, 9.45, 7.0], [0.47, 1.281, 7.0], [0.0, 3.684, 7.0], [10.344, 6.087, 7.0], [9.874, 8.489, 7.0], [2.821, 0.32, 7.0], [2.351, 2.723, 7.0], [1.881, 5.126, 7.0], [1.41, 7.528, 7.0], [0.94, 9.931, 7.0], [4.702, 1.762, 7.0], [4.232, 4.165, 7.0], [3.761, 6.567, 7.0], [3.291, 8.97, 7.0]]}, "structure_after_dft": {"cell_A": [[10.814, 0.0, 0.0], [0.0, 11.052, 0.0], [0.0, 0.0, 25.382]], "symbols": ["S", "S", "Pd", "Pd", "S", "S", "S", "S", "Pd", "Pd", "S", "S", "S", "S", "Pd", "Pd", "S", "S", "S", "S", "Pd", "Pd", "S", "S", "Ni", "Ni", "Ni", "Ni", "Ni", "Ni", "Ni", "Ni", "Ni", "Ni", "Ni", "Ni", "Ni", "Ni", "Ni", "Ni", "Ni", "Ni", "Ni", "Ni", "Ni", "Ni", "Ni", "Ni", "Ni", "Ni", "Ni", "Ni", "Ni", "Ni", "Ni", "Ni", "Ni", "Ni", "Ni", "Ni", "Ni", "Ni", "Ni", "Ni", "Ni", "Ni", "Ni", "Ni", "Ni", "Ni", "Ni", "Ni", "Ni", "Ni", "Ni", "Ni", "Ni", "Ni", "Ni", "Ni", "Ni", "Ni", "Ni", "Ni", "Ni", "Ni", "Ni", "Ni", "Ni", "Ni", "Ni", "Ni", "Ni", "Ni", "Ni", "Ni", "Ni", "Ni", "Ni", "Ni", "Ni", "Ni", "Ni", "Ni", "Ni", "Ni", "Ni", "Ni", "Ni", "Ni", "Ni", "Ni", "Ni", "Ni", "Ni", "Ni", "Ni", "Ni", "Ni", "Ni", "Ni", "Ni", "Ni", "Ni", "Ni", "Ni", "Ni", "Ni", "Ni", "Ni", "Ni", "Ni", "Ni", "Ni", "Ni", "Ni", "Ni", "Ni", "Ni"], "positions_A": [[6.821, 4.164, 18.757], [7.969, 6.959, 18.144], [8.555, 4.873, 17.394], [11.393, 7.716, 17.559], [9.229, 8.228, 16.824], [10.828, 5.556, 16.836], [6.506, 9.687, 18.345], [8.114, 12.502, 18.348], [8.569, 10.397, 17.537], [11.407, 13.229, 17.456], [9.129, 13.741, 16.729], [10.762, 11.046, 17.09], [11.786, 4.296, 18.288], [13.35, 7.044, 18.616], [13.925, 5.008, 17.732], [16.738, 7.694, 17.345], [14.595, 8.441, 16.739], [15.938, 5.534, 16.682], [12.002, 9.814, 18.287], [13.51, 12.644, 18.305], [14.047, 10.573, 17.381], [16.872, 13.299, 17.702], [14.692, 13.971, 17.189], [16.275, 11.313, 16.63], [0.034, -0.108, 14.971], [1.869, 1.38, 14.945], [1.442, 3.761, 14.917], [0.978, 6.158, 14.977], [0.497, 8.554, 14.926], [4.173, 0.418, 14.925], [3.734, 2.817, 15.014], [3.303, 5.231, 14.987], [2.793, 7.643, 14.973], [2.323, 10.038, 14.899], [6.092, 1.864, 14.963], [5.684, 4.25, 14.982], [5.192, 6.686, 14.886], [4.715, 9.061, 14.916], [8.483, 0.878, 14.952], [7.982, 3.271, 14.965], [7.553, 5.69, 14.937], [7.051, 8.102, 14.914], [6.595, 10.503, 14.967], [10.372, 2.326, 14.938], [9.863, 4.76, 14.979], [9.379, 7.175, 14.934], [8.908, 9.56, 14.962], [9.404, 10.892, 12.951], [0.47, 1.281, 12.951], [10.814, 3.684, 12.951], [10.344, 6.087, 12.951], [9.874, 8.489, 12.951], [2.821, 0.32, 12.951], [2.351, 2.723, 12.951], [1.881, 5.126, 12.951], [1.41, 7.528, 12.951], [0.94, 9.931, 12.951], [4.702, 1.762, 12.951], [4.232, 4.165, 12.951], [3.761, 6.567, 12.951], [3.291, 8.97, 12.951], [7.053, 0.801, 12.951], [6.582, 3.204, 12.951], [6.112, 5.606, 12.951], [5.642, 8.009, 12.951], [5.172, 10.412, 12.951], [8.933, 2.242, 12.951], [8.463, 4.645, 12.951], [7.993, 7.048, 12.951], [7.523, 9.45, 12.951], [7.993, 10.732, 10.946], [9.874, 1.121, 10.946], [9.404, 3.524, 10.946], [8.933, 5.926, 10.946], [8.463, 8.329, 10.946], [1.41, 0.16, 10.946], [0.94, 2.563, 10.946], [0.47, 4.966, 10.946], [10.814, 7.368, 10.946], [10.344, 9.771, 10.946], [3.291, 1.602, 10.946], [2.821, 4.004, 10.946], [2.351, 6.407, 10.946], [1.881, 8.81, 10.946], [5.642, 0.641, 10.946], [5.172, 3.043, 10.946], [4.702, 5.446, 10.946], [4.232, 7.849, 10.946], [3.761, 10.251, 10.946], [7.523, 2.082, 10.946], [7.053, 4.485, 10.946], [6.582, 6.888, 10.946], [6.112, 9.29, 10.946], [6.582, 10.572, 8.944], [8.463, 0.961, 8.944], [7.993, 3.364, 8.944], [7.523, 5.766, 8.944], [7.053, 8.169, 8.944], [0.0, 0.0, 8.944], [10.344, 2.403, 8.944], [9.874, 4.805, 8.944], [9.404, 7.208, 8.944], [8.933, 9.611, 8.944], [1.881, 1.442, 8.944], [1.41, 3.844, 8.944], [0.94, 6.247, 8.944], [0.47, 8.65, 8.944], [4.232, 0.48, 8.944], [3.761, 2.883, 8.944], [3.291, 5.286, 8.944], [2.821, 7.688, 8.944], [2.351, 10.091, 8.944], [6.112, 1.922, 8.944], [5.642, 4.325, 8.944], [5.172, 6.727, 8.944], [4.702, 9.13, 8.944], [5.172, 10.412, 6.962], [7.053, 0.801, 6.962], [6.582, 3.204, 6.962], [6.112, 5.606, 6.962], [5.642, 8.009, 6.962], [9.404, 10.892, 6.962], [8.933, 2.242, 6.962], [8.463, 4.645, 6.962], [7.993, 7.048, 6.962], [7.523, 9.45, 6.962], [0.47, 1.281, 6.962], [0.0, 3.684, 6.962], [10.344, 6.087, 6.962], [9.874, 8.489, 6.962], [2.821, 0.32, 6.962], [2.351, 2.723, 6.962], [1.881, 5.126, 6.962], [1.41, 7.528, 6.962], [0.94, 9.931, 6.962], [4.702, 1.762, 6.962], [4.232, 4.165, 6.962], [3.761, 6.567, 6.962], [3.291, 8.97, 6.962]]}}, {"contact_thickness": "6 planes", "contact_strains": [0.0404, -0.0399], "area_A2": 119.52, "weight": 0.5, "values": {"electron_barrier_eV": 0.726, "hole_barrier_eV": 1.511, "work_function_of_slab_underside_eV": 4.993, "vacuum_level_change_on_adding_sheet_eV": 0.293, "rigid_work_of_separation_J_per_m2": 2.261, "spacing_between_outer_planes_A": 1.882}, "largest_force_eV_per_A": 0.063, "structure_from_learned_potential": {"cell_A": [[10.814, 0.0, 0.0], [0.0, 11.052, 0.0], [0.0, 0.0, 27.372]], "symbols": ["S", "S", "Pd", "Pd", "S", "S", "S", "S", "Pd", "Pd", "S", "S", "S", "S", "Pd", "Pd", "S", "S", "S", "S", "Pd", "Pd", "S", "S", "Ni", "Ni", "Ni", "Ni", "Ni", "Ni", "Ni", "Ni", "Ni", "Ni", "Ni", "Ni", "Ni", "Ni", "Ni", "Ni", "Ni", "Ni", "Ni", "Ni", "Ni", "Ni", "Ni", "Ni", "Ni", "Ni", "Ni", "Ni", "Ni", "Ni", "Ni", "Ni", "Ni", "Ni", "Ni", "Ni", "Ni", "Ni", "Ni", "Ni", "Ni", "Ni", "Ni", "Ni", "Ni", "Ni", "Ni", "Ni", "Ni", "Ni", "Ni", "Ni", "Ni", "Ni", "Ni", "Ni", "Ni", "Ni", "Ni", "Ni", "Ni", "Ni", "Ni", "Ni", "Ni", "Ni", "Ni", "Ni", "Ni", "Ni", "Ni", "Ni", "Ni", "Ni", "Ni", "Ni", "Ni", "Ni", "Ni", "Ni", "Ni", "Ni", "Ni", "Ni", "Ni", "Ni", "Ni", "Ni", "Ni", "Ni", "Ni", "Ni", "Ni", "Ni", "Ni", "Ni", "Ni", "Ni", "Ni", "Ni", "Ni", "Ni", "Ni", "Ni", "Ni", "Ni", "Ni", "Ni", "Ni", "Ni", "Ni", "Ni", "Ni", "Ni", "Ni", "Ni", "Ni", "Ni", "Ni", "Ni", "Ni", "Ni", "Ni", "Ni", "Ni", "Ni", "Ni", "Ni", "Ni", "Ni", "Ni", "Ni", "Ni", "Ni", "Ni", "Ni", "Ni", "Ni"], "positions_A": [[6.574, 4.329, 20.372], [8.075, 7.077, 20.119], [8.593, 4.94, 19.395], [11.421, 7.714, 19.457], [9.261, 8.295, 18.711], [10.81, 5.557, 18.752], [6.462, 9.789, 20.198], [8.137, 12.578, 20.259], [8.59, 10.446, 19.501], [11.405, 13.246, 19.426], [9.166, 13.818, 18.654], [10.768, 11.079, 19.006], [11.848, 4.32, 20.194], [13.505, 7.089, 20.313], [14.01, 4.965, 19.594], [16.775, 7.692, 19.342], [14.599, 8.345, 18.714], [16.122, 5.474, 18.716], [11.968, 9.833, 20.218], [13.52, 12.605, 20.231], [14.052, 10.507, 19.353], [16.846, 13.262, 19.621], [14.685, 13.895, 19.057], [16.285, 11.212, 18.633], [0.028, -0.126, 16.94], [1.868, 1.344, 16.92], [1.43, 3.737, 16.913], [0.98, 6.146, 16.957], [0.479, 8.542, 16.897], [4.181, 0.377, 16.915], [3.727, 2.778, 16.968], [3.283, 5.202, 16.926], [2.81, 7.618, 16.965], [2.323, 9.997, 16.889], [6.099, 1.824, 16.947], [5.651, 4.237, 16.968], [5.179, 6.652, 16.916], [4.734, 9.039, 16.896], [8.461, 0.878, 16.945], [7.963, 3.275, 16.96], [7.518, 5.678, 16.914], [7.052, 8.083, 16.892], [6.597, 10.481, 16.963], [10.366, 2.3, 16.921], [9.873, 4.724, 16.969], [9.373, 7.129, 16.918], [8.909, 9.535, 16.945], [9.404, 10.892, 14.941], [0.47, 1.281, 14.941], [10.814, 3.684, 14.941], [10.344, 6.087, 14.941], [9.874, 8.489, 14.941], [2.821, 0.32, 14.941], [2.351, 2.723, 14.941], [1.881, 5.126, 14.941], [1.41, 7.528, 14.941], [0.94, 9.931, 14.941], [4.702, 1.762, 14.941], [4.232, 4.165, 14.941], [3.761, 6.567, 14.941], [3.291, 8.97, 14.941], [7.053, 0.801, 14.941], [6.582, 3.204, 14.941], [6.112, 5.606, 14.941], [5.642, 8.009, 14.941], [5.172, 10.412, 14.941], [8.933, 2.242, 14.941], [8.463, 4.645, 14.941], [7.993, 7.048, 14.941], [7.523, 9.45, 14.941], [7.993, 10.732, 12.947], [9.874, 1.121, 12.947], [9.404, 3.524, 12.947], [8.933, 5.926, 12.947], [8.463, 8.329, 12.947], [1.41, 0.16, 12.947], [0.94, 2.563, 12.947], [0.47, 4.966, 12.947], [10.814, 7.368, 12.947], [10.344, 9.771, 12.947], [3.291, 1.602, 12.947], [2.821, 4.004, 12.947], [2.351, 6.407, 12.947], [1.881, 8.81, 12.947], [5.642, 0.641, 12.947], [5.172, 3.043, 12.947], [4.702, 5.446, 12.947], [4.232, 7.849, 12.947], [3.761, 10.251, 12.947], [7.523, 2.082, 12.947], [7.053, 4.485, 12.947], [6.582, 6.888, 12.947], [6.112, 9.29, 12.947], [6.582, 10.572, 10.952], [8.463, 0.961, 10.952], [7.993, 3.364, 10.952], [7.523, 5.766, 10.952], [7.053, 8.169, 10.952], [0.0, 0.0, 10.952], [10.344, 2.403, 10.952], [9.874, 4.805, 10.952], [9.404, 7.208, 10.952], [8.933, 9.611, 10.952], [1.881, 1.442, 10.952], [1.41, 3.844, 10.952], [0.94, 6.247, 10.952], [0.47, 8.65, 10.952], [4.232, 0.48, 10.952], [3.761, 2.883, 10.952], [3.291, 5.286, 10.952], [2.821, 7.688, 10.952], [2.351, 10.091, 10.952], [6.112, 1.922, 10.952], [5.642, 4.325, 10.952], [5.172, 6.727, 10.952], [4.702, 9.13, 10.952], [5.172, 10.412, 8.969], [7.053, 0.801, 8.969], [6.582, 3.204, 8.969], [6.112, 5.606, 8.969], [5.642, 8.009, 8.969], [9.404, 10.892, 8.969], [8.933, 2.242, 8.969], [8.463, 4.645, 8.969], [7.993, 7.048, 8.969], [7.523, 9.45, 8.969], [0.47, 1.281, 8.969], [0.0, 3.684, 8.969], [10.344, 6.087, 8.969], [9.874, 8.489, 8.969], [2.821, 0.32, 8.969], [2.351, 2.723, 8.969], [1.881, 5.126, 8.969], [1.41, 7.528, 8.969], [0.94, 9.931, 8.969], [4.702, 1.762, 8.969], [4.232, 4.165, 8.969], [3.761, 6.567, 8.969], [3.291, 8.97, 8.969], [3.761, 10.251, 7.0], [5.642, 0.641, 7.0], [5.172, 3.043, 7.0], [4.702, 5.446, 7.0], [4.232, 7.849, 7.0], [7.993, 10.732, 7.0], [7.523, 2.082, 7.0], [7.053, 4.485, 7.0], [6.582, 6.888, 7.0], [6.112, 9.29, 7.0], [9.874, 1.121, 7.0], [9.404, 3.524, 7.0], [8.933, 5.926, 7.0], [8.463, 8.329, 7.0], [1.41, 0.16, 7.0], [0.94, 2.563, 7.0], [0.47, 4.966, 7.0], [0.0, 7.368, 7.0], [10.344, 9.771, 7.0], [3.291, 1.602, 7.0], [2.821, 4.004, 7.0], [2.351, 6.407, 7.0], [1.881, 8.81, 7.0]]}, "structure_after_dft": {"cell_A": [[10.814, 0.0, 0.0], [0.0, 11.052, 0.0], [0.0, 0.0, 27.372]], "symbols": ["S", "S", "Pd", "Pd", "S", "S", "S", "S", "Pd", "Pd", "S", "S", "S", "S", "Pd", "Pd", "S", "S", "S", "S", "Pd", "Pd", "S", "S", "Ni", "Ni", "Ni", "Ni", "Ni", "Ni", "Ni", "Ni", "Ni", "Ni", "Ni", "Ni", "Ni", "Ni", "Ni", "Ni", "Ni", "Ni", "Ni", "Ni", "Ni", "Ni", "Ni", "Ni", "Ni", "Ni", "Ni", "Ni", "Ni", "Ni", "Ni", "Ni", "Ni", "Ni", "Ni", "Ni", "Ni", "Ni", "Ni", "Ni", "Ni", "Ni", "Ni", "Ni", "Ni", "Ni", "Ni", "Ni", "Ni", "Ni", "Ni", "Ni", "Ni", "Ni", "Ni", "Ni", "Ni", "Ni", "Ni", "Ni", "Ni", "Ni", "Ni", "Ni", "Ni", "Ni", "Ni", "Ni", "Ni", "Ni", "Ni", "Ni", "Ni", "Ni", "Ni", "Ni", "Ni", "Ni", "Ni", "Ni", "Ni", "Ni", "Ni", "Ni", "Ni", "Ni", "Ni", "Ni", "Ni", "Ni", "Ni", "Ni", "Ni", "Ni", "Ni", "Ni", "Ni", "Ni", "Ni", "Ni", "Ni", "Ni", "Ni", "Ni", "Ni", "Ni", "Ni", "Ni", "Ni", "Ni", "Ni", "Ni", "Ni", "Ni", "Ni", "Ni", "Ni", "Ni", "Ni", "Ni", "Ni", "Ni", "Ni", "Ni", "Ni", "Ni", "Ni", "Ni", "Ni", "Ni", "Ni", "Ni", "Ni", "Ni", "Ni", "Ni", "Ni", "Ni"], "positions_A": [[6.825, 4.146, 20.732], [7.979, 6.929, 20.138], [8.546, 4.846, 19.36], [11.388, 7.712, 19.533], [9.22, 8.228, 18.812], [10.816, 5.553, 18.81], [6.526, 9.64, 20.395], [8.089, 12.474, 20.374], [8.558, 10.379, 19.553], [11.399, 13.221, 19.437], [9.115, 13.697, 18.692], [10.744, 11.043, 19.08], [11.78, 4.291, 20.257], [13.373, 7.06, 20.55], [13.926, 5.0, 19.716], [16.749, 7.669, 19.36], [14.613, 8.427, 18.743], [15.943, 5.519, 18.681], [11.991, 9.813, 20.264], [13.502, 12.635, 20.282], [14.046, 10.56, 19.372], [16.863, 13.279, 19.698], [14.689, 13.962, 19.178], [16.267, 11.308, 18.607], [0.034, -0.105, 16.962], [1.871, 1.382, 16.936], [1.448, 3.764, 16.919], [0.981, 6.163, 16.969], [0.498, 8.561, 16.917], [4.172, 0.425, 16.909], [3.729, 2.823, 17.003], [3.299, 5.239, 16.979], [2.797, 7.651, 16.971], [2.319, 10.044, 16.901], [6.09, 1.868, 16.967], [5.68, 4.252, 16.974], [5.19, 6.691, 16.889], [4.717, 9.066, 16.91], [8.485, 0.896, 16.97], [7.973, 3.284, 16.948], [7.548, 5.696, 16.927], [7.056, 8.1, 16.92], [6.606, 10.496, 16.961], [10.377, 2.336, 16.918], [9.864, 4.759, 16.961], [9.382, 7.172, 16.928], [8.91, 9.562, 16.955], [9.404, 10.892, 14.945], [0.47, 1.281, 14.945], [10.814, 3.684, 14.945], [10.344, 6.087, 14.945], [9.874, 8.489, 14.945], [2.821, 0.32, 14.945], [2.351, 2.723, 14.945], [1.881, 5.126, 14.945], [1.41, 7.528, 14.945], [0.94, 9.931, 14.945], [4.702, 1.762, 14.945], [4.232, 4.165, 14.945], [3.761, 6.567, 14.945], [3.291, 8.97, 14.945], [7.053, 0.801, 14.945], [6.582, 3.204, 14.945], [6.112, 5.606, 14.945], [5.642, 8.009, 14.945], [5.172, 10.412, 14.945], [8.933, 2.242, 14.945], [8.463, 4.645, 14.945], [7.993, 7.048, 14.945], [7.523, 9.45, 14.945], [7.993, 10.732, 12.948], [9.874, 1.121, 12.948], [9.404, 3.524, 12.948], [8.933, 5.926, 12.948], [8.463, 8.329, 12.948], [1.41, 0.16, 12.948], [0.94, 2.563, 12.948], [0.47, 4.966, 12.948], [10.814, 7.368, 12.948], [10.344, 9.771, 12.948], [3.291, 1.602, 12.948], [2.821, 4.004, 12.948], [2.351, 6.407, 12.948], [1.881, 8.81, 12.948], [5.642, 0.641, 12.948], [5.172, 3.043, 12.948], [4.702, 5.446, 12.948], [4.232, 7.849, 12.948], [3.761, 10.251, 12.948], [7.523, 2.082, 12.948], [7.053, 4.485, 12.948], [6.582, 6.888, 12.948], [6.112, 9.29, 12.948], [6.582, 10.572, 10.943], [8.463, 0.961, 10.943], [7.993, 3.364, 10.943], [7.523, 5.766, 10.943], [7.053, 8.169, 10.943], [0.0, 0.0, 10.943], [10.344, 2.403, 10.943], [9.874, 4.805, 10.943], [9.404, 7.208, 10.943], [8.933, 9.611, 10.943], [1.881, 1.442, 10.943], [1.41, 3.844, 10.943], [0.94, 6.247, 10.943], [0.47, 8.65, 10.943], [4.232, 0.48, 10.943], [3.761, 2.883, 10.943], [3.291, 5.286, 10.943], [2.821, 7.688, 10.943], [2.351, 10.091, 10.943], [6.112, 1.922, 10.943], [5.642, 4.325, 10.943], [5.172, 6.727, 10.943], [4.702, 9.13, 10.943], [5.172, 10.412, 8.945], [7.053, 0.801, 8.945], [6.582, 3.204, 8.945], [6.112, 5.606, 8.945], [5.642, 8.009, 8.945], [9.404, 10.892, 8.945], [8.933, 2.242, 8.945], [8.463, 4.645, 8.945], [7.993, 7.048, 8.945], [7.523, 9.45, 8.945], [0.47, 1.281, 8.945], [0.0, 3.684, 8.945], [10.344, 6.087, 8.945], [9.874, 8.489, 8.945], [2.821, 0.32, 8.945], [2.351, 2.723, 8.945], [1.881, 5.126, 8.945], [1.41, 7.528, 8.945], [0.94, 9.931, 8.945], [4.702, 1.762, 8.945], [4.232, 4.165, 8.945], [3.761, 6.567, 8.945], [3.291, 8.97, 8.945], [3.761, 10.251, 6.965], [5.642, 0.641, 6.965], [5.172, 3.043, 6.965], [4.702, 5.446, 6.965], [4.232, 7.849, 6.965], [7.993, 10.732, 6.965], [7.523, 2.082, 6.965], [7.053, 4.485, 6.965], [6.582, 6.888, 6.965], [6.112, 9.29, 6.965], [9.874, 1.121, 6.965], [9.404, 3.524, 6.965], [8.933, 5.926, 6.965], [8.463, 8.329, 6.965], [1.41, 0.16, 6.965], [0.94, 2.563, 6.965], [0.47, 4.966, 6.965], [0.0, 7.368, 6.965], [10.344, 9.771, 6.965], [3.291, 1.602, 6.965], [2.821, 4.004, 6.965], [2.351, 6.407, 6.965], [1.881, 8.81, 6.965]]}}], "notes_on_the_results": {"notes": ["in the first cell, the atoms of the sheet's lowest plane lie from 1.68 to 2.24 Å over the contact's top plane, and the barriers are means over places that differ by up to 0.15 eV", "in the second cell, the atoms of the sheet's lowest plane lie from 1.66 to 2.24 Å over the contact's top plane, and the barriers are means over places that differ by up to 0.13 eV", "a bond in the sheet has changed by over 10%, so the barriers only say where the free sheet's edges would lie"]}, "run_times": ["starting structure from the learned potential PET-MAD, 2 runs (139 to 162 atoms): 157 to 164 s each on 16 vCPUs (AMD EPYC).", "r²SCAN+rVV10 relaxation in our DFT code, 4 runs (139 to 162 atoms): 3,042 to 6,833 s each on 60 vCPUs (AMD EPYC, Intel Xeon).", "r²SCAN+rVV10 single point in our DFT code, 2 runs (139 to 162 atoms): 4,829 to 25,292 s each on 60 vCPUs (AMD EPYC, Intel Xeon).", "r²SCAN+rVV10 single points on the whole and its two parts in our DFT code, 2 runs (139 to 162 atoms): 2,522 to 4,633 s each on 60 vCPUs (AMD EPYC, Intel Xeon)."]}